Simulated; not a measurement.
{"formula": "Zn3Ni2Mn4O12", "space_group": "C2/c", "property": "effective masses", "method": {"name": "r²SCAN+U without spin–orbit coupling or phonons, as the bare bands' conductivity masses, averaged over each edge's carriers at 300 K", "program": "The DFT code and BoltzTraP2 26.3.1"}, "notes": ["A carrier's mass is the harmonic mean over directions.", "The distance to the next band is the least at one k-point, among the states within 0.1 eV of the edge.", "A density-of-states mass is that of one band with both spins which would hold as many carriers.", "The moments are held in their order, which a real crystal may have lost at 300 K. Another order, even of nearly the same energy, can halve or double a heavy mass.", "Values are capped at 50 mₑ. A heavier mass is only rough, and the interpolation's noise can make it far too light.", "These masses can depend strongly on the U, and with the same U two codes differed by a quarter in one of our tests. Real carriers in such a crystal may hop as small polarons, which are left out.", "Coordinates of k are in the reciprocal axes of the conventional cell.", "The remaining notes are on the crystal's structure and ground state.", "In our tests on oxides, the gap in r²SCAN with a U missed measured ones by 0.5 eV on average, and was about as often too wide as too narrow.", "r²SCAN+U can choose the wrong magnetic order, or give one to a crystal that really has none."], "caution": "Some of these results are doubtful; see the notes after them.", "structure": {"cell": {"a": 8.315, "b": 8.422, "c": 13.035, "beta": 107.79}, "sites": [["Zn", "4e", 0, 0.8646, 0.25], ["Zn", "8f", 0.1598, 0.3613, 0.5838], ["Ni", "8f", 0.0864, 0.2454, 0.1685], ["Mn", "4a", 0, 0, 0], ["Mn", "4c", 0.25, 0.25, 0], ["Mn", "8f", 0.1634, 0.493, 0.3338], ["O", "8f", 0.0229, 0.2248, 0.0041], ["O", "8f", 0.0747, 0.4946, 0.1775], ["O", "8f", 0.1043, -0.0005, 0.1632], ["O", "8f", 0.1562, 0.2703, 0.3293], ["O", "8f", 0.1733, 0.276, 0.843], ["O", "8f", 0.2385, 0.4942, 0.4865]], "relaxed_in": "r²SCAN+U (U = 2.4 eV on Ni and 1.7 eV on Mn)", "starting_structure": "a calculated one from the Materials Project"}, "values": {"electron_mass_mₑ": 0.59, "electron_masses_by_direction_mₑ": {"along b": 0.49, "at 17° from a": 0.6, "at 17° from the normal to the ab plane": 0.73}, "electron_density_of_states_mass_mₑ": 0.36, "effective_density_of_conduction_states_at_300_K_per_cm3": 5.5e+18, "conduction_bottom_at": "zone-boundary point k = (0, 1, 0)", "distance_to_the_next_conduction_band_of_its_spin_eV": 0.25, "distance_to_the_conduction_bottom_of_the_other_spin_eV": 1.31, "hole_mass_mₑ": 6.4, "hole_masses_by_direction_mₑ": {"along b": 3.7, "along a": 5.3, "normal to the ab plane": "over 50"}, "hole_density_of_states_mass_mₑ": 5.1, "effective_density_of_valence_states_at_300_K_per_cm3": 2.9e+20, "valence_top_at": "Γ", "distance_to_the_next_valence_band_of_its_spin_eV": 0.0, "distance_to_the_valence_top_of_the_other_spin_eV": 0.67}, "ground_state": {"method": "r²SCAN+U", "program": "dft", "energy_above_hull_meV_per_atom": 12, "magnetic_order": "ferrimagnetic"}, "notes_on_the_results": {"notes": ["Holes, whose edge lies at Γ: 3.70 mₑ along b, 5.28 along a and 96 normal to the ab plane, with a harmonic mean of 6.38. Their density-of-states mass, that of one band with both spins which would hold as many carriers as all their valleys do, is 5.14 mₑ. At the edge's own wavevector, the next band of its spin lies 0.01 eV lower. Among the states within 0.1 eV of the edge, that vertical distance falls to zero. The other spin's edge lies about 0.67 eV lower.", "The gap of these bands, 0.37 eV, is well under HSE06's, 1.62, but HSE06 can overstate the gaps of such compounds, so either may be the nearer.", "The real crystal may be a metal, without these band edges."], "on_the_method": {"known_error": "We have no test on magnets or on bands as narrow as its holes', whose masses depend strongly on the functional and the U, and whose real carriers often hop as small polarons."}}, "run_times": {"this_property": ["r²SCAN+U single point with band energies, 9 runs (42 atoms, 120 k-points, spin-polarised): from 45 s (bands at 44 k-points) to 2.5 min (bands at 160 k-points) on 16 vCPUs, summing to 14 min.", "BoltzTraP2, band interpolation and Boltzmann transport (42 atoms, 7 bands, 458 irreducible k-points): 25 s on 4 vCPUs (AMD EPYC).", "Together these used 3.7 vCPU-hours."]}}